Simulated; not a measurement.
{"formula": "SrSnSe2", "space_group": "Pmc2_1", "property": "effective masses", "method": {"name": "r²SCAN+rVV10 without spin–orbit coupling or phonons, as the bare bands' conductivity masses, averaged over each edge's carriers at 300 K", "program": "The DFT code and BoltzTraP2 26.3.1", "known_error": "In our tests against HSE06 with spin–orbit coupling, r²SCAN's mean masses were 8% off for the electrons of 12 semiconductors and 13% off for the holes of nine, which were mostly too light."}, "notes": ["A carrier's mass is the harmonic mean over directions.", "The distance to the next band is the least at one k-point, among the states within 0.1 eV of the edge.", "Coordinates of k are in the reciprocal axes of the conventional cell."], "caution": "The crystal's structure or ground state is in some doubt; see the notes after the results.", "structure": {"cell": {"a": 4.403, "b": 4.271, "c": 11.829}, "sites": [["Sr", "2a", 0, 0.2095, 0], ["Sn", "2b", 0.5, 0.3501, 0.2345], ["Se", "2a", 0, 0.241, 0.7266], ["Se", "2b", 0.5, 0.2902, 0.4545]], "relaxed_in": "r²SCAN+rVV10", "starting_structure": "a calculated one from the Open Quantum Materials Database"}, "values": {"electron_mass_mₑ": 0.22, "electron_masses_by_direction_mₑ": {"along b": 0.15, "along a": 0.22, "along c": 0.36}, "electron_density_of_states_mass_mₑ": 0.22, "effective_density_of_conduction_states_at_300_K_per_cm3": 2.7e+18, "conduction_bottom_at": "zone-boundary point k = (0, 0.5, 0)", "distance_to_the_next_conduction_band_eV": 0.35, "hole_mass_mₑ": 0.35, "hole_masses_by_direction_mₑ": {"along b": 0.31, "along a": 0.34, "along c": 0.4}, "hole_density_of_states_mass_mₑ": 0.33, "effective_density_of_valence_states_at_300_K_per_cm3": 4.8e+18, "valence_top_at": "zone-boundary point k = (0.5, 0, 0)", "distance_to_the_next_valence_band_eV": 0.28}, "ground_state": {"method": "r²SCAN+rVV10", "program": "dft", "energy_above_hull_meV_per_atom": 17, "magnetic_order": "none"}, "notes_on_the_results": {"notes": ["The remaining notes are on the crystal's structure and ground state.", "At its size, the gap in r²SCAN+rVV10 is typically 20 to 40% too narrow, by our tests, and can be under half the real one."]}, "run_times": {"this_property": ["r²SCAN+rVV10 single point with band energies (8 atoms, 100 k-points, bands at 54 k-points): 22 s on 4 vCPUs (AMD EPYC).", "r²SCAN+rVV10 single point with band energies, 5 runs (8 atoms, 100 k-points): from 8 s (bands at 162 k-points) to 21 s (bands at 320 k-points) on 16 vCPUs (AMD EPYC), summing to 65 s.", "BoltzTraP2, band interpolation and Boltzmann transport (8 atoms, 4 bands, 641 irreducible k-points): 23 s on 4 vCPUs (AMD EPYC).", "Together these used 20 vCPU-minutes."]}}